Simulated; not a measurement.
{"formula": "K6EuBr8", "space_group": "Fm-3m", "property": "band gap", "method": {"name": "HSE06, without phonons or spin–orbit coupling", "program": "our DFT code", "known_error": "In our tests on three rock-salt chalcogenides of divalent europium, HSE06's gap was 1 to 1.5 eV narrower than the measured one, and we have no test on its other compounds."}, "notes": ["With divalent europium this gap depends on the code: VASP's is usually about 0.3 eV narrower than our DFT code's.", "HSE06 with spin–orbit coupling isn't set up here for magnets.", "The remaining notes are on the crystal's structure and ground state.", "r²SCAN can make the volume of a compound of divalent Eu 5% too small.", "r²SCAN puts europium's filled 4f states too high, so the real gap may be much wider than r²SCAN's.", "r²SCAN+rVV10 can choose the wrong magnetic order, or give one to a crystal that really has none."], "caution": "The crystal's structure or ground state is in some doubt; see the notes after the results.", "values": {"band_gap_eV": 3.2, "gap_type": "direct", "valence_top_at": "Γ", "conduction_bottom_at": "Γ", "least_direct_gap_eV": 3.2, "band_gap_with_spin_orbit_eV": null}, "structure": {"cell": {"a": 13.056}, "sites": [["K", "24d", 0, 0.25, 0.25], ["Eu", "4a", 0, 0, 0], ["Br", "8c", 0.25, 0.25, 0.25], ["Br", "24e", 0.2312, 0, 0]], "relaxed_in": "r²SCAN+rVV10", "starting_structure": "a guess, made by putting other elements into another crystal's structure, and relaxing or resizing it with learned potentials"}, "ground_state": {"method": "r²SCAN+rVV10", "program": "our DFT code", "energy_above_hull_meV_per_atom": 18, "band_gap_eV": 1.19, "magnetic_order": "ferromagnetic", "kind_of_order_is_decided_in_this_method": false}, "notes_on_the_results": {"notes": ["Both edges belong to the majority spin.", "The remaining notes are on the crystal's structure and ground state.", "The magnetic order is undecided, since the lowest states are too close to rank with confidence. The spins lie 9.2 Å or more apart and hardly couple, so they would be paramagnetic at all but the lowest temperatures."]}, "run_times": {"this_property": ["Our DFT code, HSE06 single point with band energies (15 atoms, 16 k-points, bands at 2 k-points, spin-polarised): 43 s on 16 vCPUs (Intel Xeon)."]}}